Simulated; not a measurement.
{"formula": "KLiI2", "space_group": "Cmcm", "property": "refractive index and optical absorption", "method": {"name": "r²SCAN+rVV10 by independent particles, moved to HSE06's gap, without excitons, local fields, phonons or spin–orbit coupling", "program": "dft", "known_error": "In our tests on 54 crystals with direct gaps over 1.2 eV, it missed the refractive index measured below the gap by 3% on average, while Abbe numbers were about a quarter too high, and absorption near the edge was often only half the measured."}, "notes": ["If p, d or f levels of I form a band edge, spin–orbit coupling mixes them, which can shrink the spread between polarisations.", "The onsets rest on HSE06's gap, which is too narrow in such halides, and leave out excitons, which lower a real edge and so take back part of that error. In our tests on five, that gap lay from 1.5 eV under the measured edge of absorption to 0.3 above it.", "The remaining notes are on the crystal's structure and ground state.", "The gap of a halide in r²SCAN+rVV10 is typically 25 to 35% too narrow, by our tests.", "With spin–orbit coupling a gap in r²SCAN+rVV10 is usually too narrow, so it needn't be nearer the real one than the gap without."], "caution": "Some of these results are doubtful; see the notes after them.", "structure": {"cell": {"a": 4.601, "b": 15.498, "c": 8.183}, "sites": [["K", "4c", 0, 0.3839, 0.25], ["Li", "4c", 0, 0.1184, 0.25], ["I", "4a", 0, 0, 0], ["I", "4c", 0, 0.7135, 0.25]], "relaxed_in": "r²SCAN+rVV10", "starting_structure": "a calculated one, made by putting other elements into a structure from the Materials Project or the Crystallography Open Database and relaxing it with the learned potential PET-OMat"}, "values": {"refractive_index_at_long_wavelengths": 1.79, "electronic_permittivity": 3.2, "refractive_index_at_589_nm": 1.83, "refractive_index_at_589_nm_by_polarisation": {"along a": 1.83, "along b": 1.84, "along c": 1.83}, "birefringence_at_long_wavelengths": 0.006, "birefringence_at_589_nm": 0.005, "abbe_number": 27, "onset_of_direct_absorption_at_1_per_μm_eV": 5.02, "onset_above_band_gap_eV": 0.13, "onset_of_direct_absorption_at_10_per_μm_eV": 5.88, "direct_absorption_at_589_nm_per_μm": 0, "efficiency_of_an_ideal_solar_cell_0.5_μm_thick_by_direct_absorption_percent": 0.0}, "ground_state": {"method": "r²SCAN+rVV10", "program": "dft", "energy_above_hull_meV_per_atom": 13, "magnetic_order": "none"}, "notes_on_the_results": {"notes": ["Every transition is moved up by 0.40 eV, which makes the least direct gap 4.89 eV, as in HSE06. That is also its band gap.", "The transition across r²SCAN+rVV10's least direct gap, at Γ, is allowed: its Kane energy 2|p|²/m is 2.63 eV, as a mean over polarisations (0.00 along a, 0.00 along b and 7.9 along c).", "Some polarisation reaches 1 per μm at 4.91 eV, and at 5.27 eV all of them do, a spread of 0.36 eV. By axis, it is first reached at 5.27 eV along a, 5.26 eV along b and 4.91 eV along c.", "Up to 12 eV, the mean ε₂, smoothed by 0.1 eV, has a peak of 6.6 at 8.0 eV.", "Spin–orbit coupling, which is left out, narrows the least direct gap by 0.26 eV, and may move the onsets by as much."]}, "run_times": {"this_property": ["HSE06 single point (8 atoms, 32 k-points): 13 s on 16 vCPUs (Intel Xeon).", "r²SCAN+rVV10 single point with independent-particle optics (8 atoms, 72 k-points, 36-point k-mesh for the optics, 96 bands, k·p interpolation between the k-points): 1.9 min on 4 vCPUs (Intel Xeon).", "r²SCAN+rVV10 single point with independent-particle optics (8 atoms, 72 k-points, 1 k-point for the optics, 24 empty bands): 48 s on 4 vCPUs (Intel Xeon).", "Together these used 14 vCPU-minutes."]}}